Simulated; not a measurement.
{"formula": "LiAgSnBr4", "space_group": "Imma", "property": "refractive index and optical absorption", "method": {"name": "r²SCAN+rVV10 by independent particles, moved to HSE06's gap, without excitons, local fields, phonons or spin–orbit coupling", "program": "dft", "known_error": "In our tests on 54 crystals with direct gaps over 1.2 eV, it missed the refractive index measured below the gap by 3% on average, while Abbe numbers were about a quarter too high, and absorption near the edge was often only half the measured."}, "notes": ["The onsets share the error of HSE06's gap. In our tests on 80 compounds of Cu or Ag, HSE06 missed the measured gap by 0.35 eV on average, and was usually too narrow.", "Coordinates of k are in the reciprocal axes of the conventional cell.", "The remaining notes are on the crystal's structure and ground state.", "r²SCAN+rVV10 puts Cu's and Ag's filled d levels too high, so such a compound's gap is typically 1 to 2 eV too narrow, and can close."], "caution": "Some of these results are doubtful; see the notes after them.", "structure": {"cell": {"a": 8.159, "b": 8.388, "c": 11.728}, "sites": [["Li", "4e", 0, 0.25, 0.6421], ["Ag", "4c", 0.25, 0.25, 0.25], ["Sn", "4a", 0, 0, 0], ["Br", "8h", 0, 0.0121, 0.2521], ["Br", "8i", 0.2405, 0.25, 0.501]], "relaxed_in": "r²SCAN+rVV10", "starting_structure": "a calculated one from the Alexandria database"}, "values": {"refractive_index_at_long_wavelengths": 2.11, "electronic_permittivity": 4.47, "refractive_index_at_589_nm": 2.22, "refractive_index_at_589_nm_by_polarisation": {"along a": 2.21, "along b": 2.21, "along c": 2.22}, "birefringence_at_long_wavelengths": 0.004, "birefringence_at_589_nm": 0.007, "abbe_number": 14, "onset_of_direct_absorption_at_1_per_μm_eV": 3.54, "onset_above_band_gap_eV": 0.17, "onset_of_direct_absorption_at_10_per_μm_eV": 3.85, "direct_absorption_at_589_nm_per_μm": 0, "efficiency_of_an_ideal_solar_cell_0.5_μm_thick_by_direct_absorption_percent": 1.0}, "ground_state": {"method": "r²SCAN+rVV10", "program": "dft", "energy_above_hull_meV_per_atom": 45, "magnetic_order": "none"}, "notes_on_the_results": {"notes": ["Every transition is moved up by 0.50 eV, which makes the least direct gap 3.53 eV, as in HSE06. The band gap in HSE06 is 3.38 eV, and without phonons nothing is absorbed between the two.", "The transition across r²SCAN+rVV10's least direct gap, at the zone-boundary point k = (0.5, 0, 0.5), is allowed: its Kane energy 2|p|²/m is 1.42 eV, as a mean over polarisations (2.8 along a, 0.00 along b and 1.5 along c).", "Some polarisation reaches 1 per μm at 3.53 eV, and at 3.77 eV all of them do, a spread of 0.24 eV. By axis, it is first reached at 3.53 eV along a, 3.77 eV along b and 3.54 eV along c.", "Up to 11 eV, the mean ε₂, smoothed by 0.1 eV, has peaks of 6.5 at 4.7 eV and 7.2 at 6.7 eV.", "Spin–orbit coupling, which is left out, narrows the least direct gap by 0.08 eV, and may move the onsets by as much."]}, "run_times": {"this_property": ["HSE06 single point with band energies (14 atoms, 3×3×3 k-mesh, bands at 7 k-points): 29 s on 16 vCPUs (Intel Xeon).", "r²SCAN+rVV10 single point with independent-particle optics (14 atoms, 48 k-points, 136 bands, k·p interpolation between the k-points): 2.1 min on 4 vCPUs (Intel Xeon).", "r²SCAN+rVV10 single point with independent-particle optics (14 atoms, 48 k-points, 1 k-point for the optics, 31 empty bands): 54 s on 4 vCPUs (Intel Xeon).", "Together these used 20 vCPU-minutes."]}}